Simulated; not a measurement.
{"formula": "Y6AsP2Se3", "space_group": "C2/m", "property": "relaxed structure and formation energy", "method": {"name": "r²SCAN", "program": "dft", "known_error": "On compounds other than oxides and halides in our tests, it missed measured formation enthalpies by 0.06 eV per atom and volumes by 1.6% on average. Its competing phases and elements may have used any of our builds. Put on one zero, their energies agreed within 0.13 meV per atom in nine of ten, but about one magnetic run in fifty ended in another state."}, "notes": ["A learned potential took the relaxation's first steps, and DFT finished it. No distortion of lower symmetry was looked for, except any that an order of spins or orbitals brings, so the crystal may be unstable against one.", "The hull is built from a list of measured and predicted phases of these elements, in the same method. Most of those were relaxed by a learned potential and then loosely by DFT, which in a few left the potential's cell as it was.", "In our tests the cohesive energies of 22 transition metals missed by 0.4 eV per atom on average, and a compound carries its elements' errors in proportion.", "The states at the Fermi level are averaged over about 0.1 eV.", "A label such as Y1 counts that element's sites, in the structure's order.", "The formation energy is relative to hcp Y (ferromagnetic in r²SCAN, unlike the real metal; the moments lower that metal by about 40 meV per Y atom), black As (not its usual form), black P (measured enthalpies usually start from red P or else from white P, which lies higher) and trigonal Se.", "Our list of phases has no other structure of this formula, so none was compared."], "values": {"formation_energy_eV_per_atom": -2.027, "energy_above_hull_meV_per_atom": 0, "cohesive_energy_eV_per_atom": 5.52, "band_gap_eV": 0.0, "states_at_fermi_level_per_eV_per_atom": 0.33, "unenhanced_sommerfeld_coefficient_mJ_per_K2_per_mol_of_atoms": 0.78, "density_g_per_cm3": 5.28, "volume_Å3_per_atom": 23.78, "magnetic_order": "none", "dimensions_of_bonding": 3, "is_polar": false, "nearest_neighbours_Å": {"Y–P": 2.78, "Y–As": 2.84, "Y–Se": 2.92}, "neighbours": {"Y1": "2 P at 2.78 Å, 1 As at 2.85 Å and 3 Se (1 at 2.93 and 2 at 2.97 Å) [YP₂AsSe₃ octahedron, angles 86 to 93°]", "Y2": "3 P (1 at 2.78 and 2 at 2.79 Å) and 3 Se (2 at 2.97 and 1 at 2.98 Å) [YP₃Se₃ octahedron, angles 86 to 93°]", "Y3": "1 P at 2.78 Å, 2 As at 2.84 Å and 3 Se (2 at 2.92 and 1 at 2.96 Å) [YPAs₂Se₃ octahedron]", "As": "6 Y (4 at 2.84 and 2 at 2.85 Å)", "P": "6 Y (4 at 2.78 and 2 at 2.79 Å)", "Se1 and Se2": "6 Y at 2.92 to 2.98 Å"}, "shortest_distances_of_other_pairs_Å": {"Y–Y": 3.83}, "lowest_mixture_of_other_formulas": [{"formula": "Y2PSe", "space_group": "R-3m", "share_of_atoms": 0.667, "formation_energy_eV_per_atom": -2.048, "structure_is_by_analogy": true}, {"formula": "Y2AsSe", "space_group": "R-3m", "share_of_atoms": 0.333, "formation_energy_eV_per_atom": -1.984, "structure_is_by_analogy": true}], "energy_above_that_mixture_meV_per_atom": 0}, "structure": {"cell": {"a": 17.79, "b": 4.045, "c": 8.174, "beta": 104.02}, "sites": [["Y", "4i", 0.1653, 0, 0.0997], ["Y", "4i", 0.1722, 0, 0.5715], ["Y", "4i", 0.494, 0, 0.7541], ["As", "2a", 0, 0, 0], ["P", "4i", 0.3331, 0, 0.6659], ["Se", "2c", 0, 0, 0.5], ["Se", "4i", 0.3345, 0, 0.1663]], "relaxed_in": "r²SCAN", "before_relaxation": {"source": "a calculated one from the Alexandria database", "space_group": "C2/m", "cell": {"a": 17.835, "b": 4.055, "c": 8.188, "beta": 104.08}, "sites": [["Y", "4i", 0.1656, 0, 0.1], ["Y", "4i", 0.1723, 0, 0.5715], ["Y", "4i", 0.4937, 0, 0.7533], ["As", "2a", 0, 0, 0], ["P", "4i", 0.3331, 0, 0.6659], ["Se", "2c", 0, 0, 0.5], ["Se", "4i", 0.3346, 0, 0.1665]]}}, "notes_on_the_results": {"notes": ["Through its 1 As, 2 P and 3 Se, Y1 shares edges with 12 Y, and corners with 6 Y (Y–P/As/Se–Y 178 to 180°). Through its 3 P and 3 Se, Y2 shares edges with 12 Y, and corners with 6 Y (Y–P/Se–Y 178 to 180°). Through its 2 As, 1 P and 3 Se, Y3 shares edges with 12 Y, and corners with 6 Y (Y–P/As/Se–Y 178 to 180°).", "No lower state came from starting with parallel spins."]}, "run_times": {"relaxation_and_ground_state": ["The learned potential PET-MAD, first guess at the structure, which DFT may not use (12 atoms): 14 s on 4 vCPUs (AMD EPYC).", "r²SCAN single point, 2 runs (12 atoms): 18 s (36 k-points, spin-polarised) and 18 s (135 k-points, light settings) on 4 vCPUs (AMD EPYC).", "r²SCAN single point, 3 runs (12 atoms): from 11 s (135 k-points, spin-polarised, light settings) to 13 s (288 k-points) on 16 vCPUs (AMD EPYC), summing to 37 s.", "r²SCAN relaxation (12 atoms, 135 k-points, 4 steps): 15 s on 16 vCPUs (AMD EPYC).", "r²SCAN single point with band energies (12 atoms, 160 k-points, bands at 225 k-points): 15 s on 16 vCPUs (AMD EPYC).", "Together these used 21 vCPU-minutes."]}}